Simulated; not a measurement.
{"material": "amorphous SiO₂/largely crystalline HfO₂ with an oxide layer of 50% Nb and 50% Tm", "family": "dipole layers between amorphous silica and largely crystalline hafnia", "design": {"dopant": "Tm", "codopant": "Nb", "share": 50}, "added_cations_1e14_per_cm2": {"Nb": 3.63, "Tm": 3.63}, "method": "Learned potentials made this structure. NEP89 quenched the two films, and PET-MAD relaxed them, and then, with every mass set to 25 u, melted the middle of the stack at 5000 K, held it at 3200 K for 4.5 ps, cooled it to 1400 K in 9 ps and then to 100 K, and relaxed it. r²SCAN in our DFT code at 500 eV (PAW, Γ point, dipole correction) then relaxed it for up to 12 steps, towards 0.12 eV/Å. Atoms tagged 0 stayed where the potentials put them, and those tagged 2 moved as one body. The undoped stacks' and crystalline oxides' values were calculated beforehand in our DFT code, with the same PAW files. A threshold shift is the vacuum step of a blank, which is the same stack with a layer of HfO₂, less this stack's. The learned potential is poor for open 4f shells, so it melted Lu in place of Tm, and only the DFT relaxation tells the two apart. There Tm is trivalent, with its 4f electrons held in the core, so their levels are left out of the gap.", "check_against_measurements": "This method missed its check: for six elements, differences between mean shifts were 0.32 V off, where 0.25 was allowed and predicting no change gives 0.44. That supports a large change's direction, and not its size. The other quantities are unchecked. No measured shift was compared for Nb. No measured shift was compared for Tm.", "limits": "There is no silicon channel, gate metal or fixed charge, and the layer was put at the interface by hand. The potentials have no explicit long-range electrostatics. PET-MAD's energies favour large dipoles more than r²SCAN's do, so it probably exaggerates differences between layers. The slab's free faces can set its gap. The melt's height is fixed by an assumed volume for each oxide, which the added thickness mostly repeats.", "note": "This is one small glass. Its step scatters from glass to glass by 0.6 to 1.2 V, depending on the layer, so only the mean of many is a prediction. A state's shares are as our DFT code divides it among the atoms, and another division would give other shares.", "caution": "Some of these results are doubtful; see the notes after them.", "zero_of_the_shifts": "The blank only adds HfO₂ to HfO₂, which should shift nothing, yet its vacuum step lies 0.26 ± 0.05 V from that of the stack with no layer, for an unknown cause. So the zero of these shifts is unsure by about that much, and those from the blank were mostly more negative than the measured ones. This layer's mean shift is negative from the blank and positive from the stack with no layer, so the calculation doesn't show which way it moves a threshold.", "threshold_shift_of_all_cells_V": {"mean": -0.153, "standard_error": 0.073, "cells": 128, "mean_from_the_stack_with_no_layer": 0.112}, "r2SCAN": {"vacuum_step_hafnia_less_silica_eV": -1.382, "slab_gap_eV": 3.61, "highest_filled_state_shares": {"O": 0.95, "Si": 0.0, "Hf": 0.05, "Nb": 0.0, "Tm": 0.01}, "lowest_empty_state_shares": {"O": 0.32, "Si": 0.01, "Hf": 0.07, "Nb": 0.58, "Tm": 0.02}, "threshold_shift_V": -0.443, "largest_force_left_eV_per_angstrom": 0.08, "dopants": {"Nb": {"effective_coordination_number": 4.44, "oxygen_bond_angstrom": 1.898, "share_of_its_oxygens_on_Si": 0.24, "share_of_its_oxygens_on_Hf": 0.53}, "Tm": {"effective_coordination_number": 4.94, "oxygen_bond_angstrom": 2.191, "share_of_its_oxygens_on_Si": 0.37, "share_of_its_oxygens_on_Hf": 0.47}}, "Si_O_Si_bridges": 43, "oxygens_on_one_Si": 10, "O_O_bonds": 0}, "structure_from_the_learned_potentials": {"cell_angstrom": [10.5, 10.5, 30.0], "elements": "O Si O O O O O O Si Si O O O Si O O O Si O O Si O O O Si Si O Si Si Si Si O O O O O O Si Si O Si O Si O O O O O Si Si O O O Si O O O Si O O Si O Si O O Si Si O O O O O Hf O O O Hf O O O O O O O O O Hf O Hf O O O O O O O Hf O O O O O Hf O Hf O O O Hf O Hf Hf Hf O O O Hf O Hf Hf O O O Hf Hf O Hf O Hf O O Hf O O O Hf O Hf Hf Hf O Hf O O Nb O O O Tm O O O O Nb O Tm O O O O Tm O Tm O O Nb O Nb", "tags": "110000110001111101010001101100011000100010010101110001001001010101101000212111222211222212122122111221111212222212121111211221222122111112122111111111111111111111111111", "positions_angstrom": [[0.45, 4.158, 12.355], [0.758, 1.169, 9.518], [7.84, 9.416, 5.937], [8.157, 5.403, 7.726], [1.144, 0.239, 6.183], [3.814, 4.537, 5.924], [6.914, 8.479, 10.293], [6.902, 0.835, 9.926], [5.002, 1.686, 6.459], [2.759, 5.348, 6.886], [5.724, 2.92, 5.713], [4.583, 2.372, 13.057], [4.83, 9.934, 10.485], [4.712, 9.509, 12.046], [7.204, 6.437, 12.092], [5.035, 7.854, 12.056], [7.448, 3.324, 9.234], [9.739, 9.031, 12.178], [1.737, 1.59, 8.305], [3.237, 9.98, 12.452], [8.158, 5.497, 6.098], [0.932, 2.723, 5.985], [3.029, 6.828, 6.305], [9.233, 5.078, 10.011], [9.814, 6.83, 14.491], [9.995, 9.21, 8.989], [9.781, 8.702, 10.559], [1.241, 2.941, 11.733], [6.322, 9.556, 6.503], [4.019, 7.942, 6.921], [8.679, 4.283, 8.776], [5.576, 6.008, 10.138], [6.58, 4.218, 14.386], [1.177, 5.092, 6.785], [6.14, 9.698, 8.12], [0.122, 8.522, 5.94], [1.486, 1.607, 12.698], [4.744, 5.787, 8.783], [5.435, 4.437, 6.168], [9.903, 0.354, 9.038], [6.238, 7.198, 11.046], [5.652, 0.36, 5.842], [0.051, 3.935, 6.563], [4.537, 4.817, 12.309], [9.838, 3.474, 7.958], [5.233, 2.861, 10.504], [8.956, 8.503, 7.976], [1.634, 0.179, 10.486], [1.793, 0.127, 12.101], [6.247, 2.254, 9.384], [4.578, 7.365, 8.357], [5.369, 8.294, 6.089], [9.338, 4.465, 5.609], [7.314, 0.077, 13.657], [8.583, 6.984, 5.698], [2.973, 9.179, 6.83], [0.368, 2.428, 10.436], [1.333, 9.26, 6.787], [5.412, 1.902, 8.004], [2.761, 3.244, 11.22], [9.041, 8.372, 6.354], [9.343, 5.334, 14.082], [1.845, 1.586, 6.686], [8.496, 9.947, 12.69], [5.596, 4.886, 7.73], [4.282, 3.353, 11.733], [6.243, 9.864, 9.692], [3.397, 1.702, 6.276], [0.635, 9.65, 12.672], [3.217, 5.222, 8.469], [0.969, 8.95, 8.344], [6.674, 5.241, 5.469], [6.431, 7.691, 24.105], [8.97, 5.003, 16.596], [10.387, 5.952, 24.478], [7.498, 8.499, 17.671], [5.28, 0.559, 20.214], [3.836, 0.454, 18.708], [2.329, 9.448, 24.525], [5.134, 9.44, 24.474], [2.647, 4.193, 22.701], [10.428, 4.204, 22.515], [3.891, 9.508, 20.898], [3.897, 5.846, 20.914], [2.33, 5.943, 24.519], [7.903, 0.694, 22.714], [6.429, 0.691, 24.101], [7.575, 9.445, 24.531], [10.066, 4.106, 20.225], [10.434, 0.695, 22.518], [0.814, 7.068, 15.018], [10.379, 2.456, 24.469], [2.653, 0.693, 22.71], [1.483, 7.631, 19.935], [5.184, 7.685, 22.516], [7.906, 7.698, 22.72], [3.498, 0.027, 16.426], [8.538, 3.907, 18.912], [4.211, 6.536, 15.15], [5.177, 4.19, 22.509], [2.323, 2.447, 24.52], [2.14, 1.43, 17.018], [2.453, 9.449, 19.327], [4.994, 9.074, 16.725], [0.184, 1.131, 17.343], [10.436, 7.709, 22.525], [0.378, 9.927, 18.698], [7.9, 4.199, 22.708], [3.768, 5.942, 22.992], [7.57, 2.445, 24.52], [9.018, 5.948, 23.004], [1.18, 4.197, 24.098], [2.55, 7.651, 15.762], [5.183, 0.687, 22.514], [9.316, 2.389, 20.946], [5.132, 5.936, 24.47], [2.702, 6.085, 19.287], [6.345, 0.661, 18.264], [10.024, 7.708, 20.234], [5.422, 7.731, 20.443], [5.128, 2.443, 24.467], [6.359, 2.558, 19.906], [8.884, 1.043, 18.516], [1.185, 7.698, 24.108], [1.18, 0.697, 24.103], [3.991, 7.72, 19.076], [3.769, 9.444, 22.997], [7.575, 5.941, 24.529], [9.013, 2.448, 22.995], [9.302, 9.455, 20.873], [10.385, 9.456, 24.489], [3.764, 2.444, 22.99], [3.992, 2.484, 20.814], [2.393, 8.959, 17.344], [4.158, 4.424, 18.694], [5.331, 4.308, 20.42], [1.766, 0.677, 20.309], [6.425, 4.192, 24.097], [10.273, 0.678, 20.315], [9.022, 9.448, 23.009], [2.654, 7.696, 22.713], [4.566, 5.275, 16.774], [1.464, 4.556, 19.741], [9.386, 5.921, 20.892], [7.579, 2.388, 18.377], [5.888, 10.134, 12.972], [6.389, 5.953, 17.14], [2.903, 9.408, 14.945], [8.628, 3.498, 15.122], [7.091, 2.803, 16.641], [7.296, 1.701, 13.892], [5.134, 1.003, 15.65], [6.397, 9.429, 20.32], [8.222, 6.542, 17.147], [9.716, 7.549, 12.936], [9.422, 5.553, 11.929], [2.746, 6.116, 17.248], [6.385, 5.974, 20.197], [8.697, 7.444, 15.491], [0.439, 2.385, 18.902], [5.594, 5.934, 13.563], [7.456, 9.958, 15.153], [2.603, 2.388, 19.165], [4.358, 3.625, 15.746], [9.824, 1.964, 15.869], [6.615, 9.842, 16.886], [9.467, 6.968, 18.49], [5.532, 2.577, 14.662]]}, "structure_after_r2SCAN": {"cell_angstrom": [10.5, 10.5, 30.0], "elements": "O Si O O O O O O Si Si O O O Si O O O Si O O Si O O O Si Si O Si Si Si Si O O O O O O Si Si O Si O Si O O O O O Si Si O O O Si O O O Si O O Si O Si O O Si Si O O O O O Hf O O O Hf O O O O O O O O O Hf O Hf O O O O O O O Hf O O O O O Hf O Hf O O O Hf O Hf Hf Hf O O O Hf O Hf Hf O O O Hf Hf O Hf O Hf O O Hf O O O Hf O Hf Hf Hf O Hf O O Nb O O O Tm O O O O Nb O Tm O O O O Tm O Tm O O Nb O Nb", "tags": "110000110001111101010001101100011000100010010101110001001001010101101000212111222211222212122122111221111212222212121111211221222122111112122111111111111111111111111111", "positions_angstrom": [[0.461, 4.128, 12.367], [0.766, 1.157, 9.519], [7.84, 9.416, 5.937], [8.157, 5.403, 7.726], [1.144, 0.239, 6.183], [3.814, 4.537, 5.924], [6.895, 8.467, 10.302], [6.883, 0.826, 9.938], [5.002, 1.686, 6.459], [2.759, 5.348, 6.886], [5.724, 2.92, 5.713], [4.567, 2.314, 13.023], [4.801, 9.906, 10.464], [4.684, 9.463, 12.02], [7.201, 6.423, 12.091], [5.009, 7.815, 12.042], [7.448, 3.324, 9.234], [9.716, 9.011, 12.183], [1.737, 1.59, 8.305], [3.211, 9.916, 12.444], [8.158, 5.497, 6.098], [0.932, 2.723, 5.985], [3.029, 6.828, 6.305], [9.256, 5.077, 9.998], [9.716, 6.767, 14.504], [9.995, 9.21, 8.989], [9.774, 8.686, 10.561], [1.265, 2.922, 11.734], [6.322, 9.556, 6.503], [4.019, 7.942, 6.921], [8.679, 4.283, 8.776], [5.573, 5.99, 10.136], [6.542, 4.095, 14.378], [1.177, 5.092, 6.785], [6.14, 9.698, 8.12], [0.122, 8.522, 5.94], [1.514, 1.583, 12.688], [4.744, 5.787, 8.783], [5.435, 4.437, 6.168], [9.903, 0.354, 9.038], [6.223, 7.176, 11.051], [5.652, 0.36, 5.842], [0.051, 3.935, 6.563], [4.575, 4.794, 12.334], [9.838, 3.474, 7.958], [5.234, 2.869, 10.494], [8.956, 8.503, 7.976], [1.632, 0.154, 10.479], [1.784, 0.094, 12.095], [6.246, 2.249, 9.383], [4.578, 7.365, 8.357], [5.369, 8.294, 6.089], [9.338, 4.465, 5.609], [7.27, -0.006, 13.657], [8.583, 6.984, 5.698], [2.973, 9.179, 6.83], [0.384, 2.412, 10.444], [1.333, 9.26, 6.787], [5.412, 1.902, 8.004], [2.772, 3.262, 11.224], [9.041, 8.372, 6.354], [9.262, 5.28, 14.052], [1.845, 1.586, 6.686], [8.471, 9.923, 12.685], [5.596, 4.886, 7.73], [4.297, 3.342, 11.738], [6.226, 9.853, 9.694], [3.397, 1.702, 6.276], [0.608, 9.637, 12.666], [3.217, 5.222, 8.469], [0.969, 8.95, 8.344], [6.674, 5.241, 5.469], [6.219, 7.403, 24.09], [8.852, 4.854, 16.578], [10.175, 5.664, 24.464], [7.32, 8.312, 17.639], [5.082, 0.334, 20.201], [3.657, 0.235, 18.704], [2.117, 9.16, 24.511], [4.922, 9.152, 24.46], [2.435, 3.905, 22.687], [10.216, 3.916, 22.501], [3.686, 9.232, 20.877], [3.67, 5.588, 20.896], [2.117, 5.655, 24.505], [7.691, 0.406, 22.7], [6.217, 0.403, 24.087], [7.363, 9.157, 24.517], [9.876, 3.824, 20.213], [10.222, 0.407, 22.504], [0.712, 6.979, 15.035], [10.167, 2.168, 24.455], [2.441, 0.405, 22.696], [1.292, 7.408, 19.892], [4.972, 7.397, 22.502], [7.694, 7.41, 22.706], [3.368, -0.096, 16.414], [8.37, 3.683, 18.878], [4.12, 6.418, 15.154], [4.965, 3.902, 22.494], [2.111, 2.159, 24.506], [1.987, 1.281, 17.028], [2.265, 9.232, 19.299], [4.861, 8.924, 16.651], [0.024, 0.933, 17.302], [10.224, 7.421, 22.511], [0.227, 9.746, 18.617], [7.688, 3.911, 22.694], [3.555, 5.654, 22.977], [7.358, 2.157, 24.506], [8.806, 5.66, 22.99], [0.968, 3.909, 24.084], [2.468, 7.532, 15.743], [4.97, 0.399, 22.499], [9.098, 2.105, 20.919], [4.92, 5.648, 24.456], [2.499, 5.852, 19.255], [6.155, 0.467, 18.246], [9.848, 7.417, 20.276], [5.209, 7.488, 20.432], [4.916, 2.155, 24.453], [6.17, 2.351, 19.867], [8.694, 0.82, 18.415], [0.973, 7.41, 24.094], [0.968, 0.409, 24.089], [3.82, 7.457, 19.036], [3.557, 9.156, 22.983], [7.363, 5.653, 24.515], [8.801, 2.16, 22.981], [9.131, 9.18, 20.842], [10.173, 9.168, 24.475], [3.552, 2.156, 22.976], [3.805, 2.21, 20.8], [2.286, 8.807, 17.316], [3.96, 4.198, 18.661], [5.12, 4.063, 20.408], [1.568, 0.434, 20.309], [6.213, 3.904, 24.082], [10.08, 0.414, 20.275], [8.81, 9.16, 22.995], [2.442, 7.408, 22.699], [4.393, 5.136, 16.773], [1.266, 4.327, 19.721], [9.187, 5.63, 20.887], [7.4, 2.178, 18.332], [5.855, 10.088, 12.945], [6.241, 5.772, 17.092], [2.745, 9.317, 14.931], [8.556, 3.379, 15.072], [6.956, 2.606, 16.585], [7.259, 1.608, 13.909], [4.996, 0.883, 15.617], [6.181, 9.186, 20.295], [8.069, 6.375, 17.137], [9.666, 7.544, 12.97], [9.45, 5.547, 11.916], [2.567, 5.956, 17.213], [6.172, 5.719, 20.194], [8.587, 7.328, 15.513], [0.244, 2.151, 18.909], [5.641, 5.88, 13.628], [7.36, 9.812, 15.127], [2.406, 2.182, 19.138], [4.273, 3.523, 15.69], [9.692, 1.79, 15.825], [6.485, 9.681, 16.854], [9.267, 6.766, 18.515], [5.471, 2.461, 14.664]]}, "notes_on_the_results": {"known_limit": "Where our DFT code holds a lanthanide's 4f shell in the core, it uses pslibrary's PAW files with an added f projector. That projector was set by agreement with VASP, so a repeat in VASP isn't wholly independent. "}, "run_times": ["melt and quench of 2 cells with the learned potential PET-MAD, 64 runs (168 atoms): 2,195 to 6,364 s each on 4 vCPUs (AMD EPYC, Intel Xeon).", "r²SCAN relaxation in our DFT code, 128 runs (168 atoms): 156 to 834 s each on 16 vCPUs (AMD EPYC, Intel Xeon).", "HSE06 single point in our DFT code, 4 runs (168 atoms): 662 to 961 s each on 16 vCPUs (AMD EPYC)."]}